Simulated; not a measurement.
{"formula": "Cr2B", "space_group": "Pnma", "property": "magnetic ground state among collinear orders", "method": {"name": "r²SCAN", "program": "dft", "known_error": "On metals of V to Ni other than oxides and halides in our tests, it told rightly whether a magnet has a net moment or is an antiferromagnet in 82 of 96, made strong magnets' net moments 14% too large on average, and gave moments to 13 of 22 that have no magnetic order. Its competing phases and elements may have used any of our builds. Put on one zero, their energies agreed within 0.13 meV per atom in nine of ten, but about one magnetic run in fifty ended in another state."}, "notes": ["The moments are spins alone, and a site's is that within a sphere whose radius is about 0.4 of its atom's shortest bond.", "A label such as Cr1 counts that element's sites, in the structure's order.", "r²SCAN puts the magnetic metals Cr, Fe and Co too low in energy beside many of their compounds, so one that has been made can seem unstable, most of all where that element is among its competing phases.", "Plain r²SCAN's moments in the antiferromagnetic metals that we tested were about right where the measured ones are large, but 1 to 2 μB too high where those are about 2 μB or less. Plain r²SCAN also gives moments, small or large, to many metals that have no magnetic order."], "caution": "Some of these results are doubtful; see the notes after them.", "structure": {"cell": {"a": 5.698, "b": 2.885, "c": 6.949}, "sites": [["Cr", "4c", 0.029, 0.25, 0.1692], ["Cr", "4c", 0.1426, 0.25, 0.5591], ["B", "4c", 0.2595, 0.25, 0.855]], "relaxed_in": "r²SCAN", "starting_structure": "a calculated one from the Alexandria database"}, "values": {"magnetic_order": "antiferromagnetic", "kind_of_order_is_decided_in_this_method": true, "net_moment_μB_per_formula_unit": 0.0, "site_moments_μB": {"Cr1": [1.07, -1.07], "Cr2": [0.68, -0.68], "B": [0.07, -0.07]}, "list_of_orders": [{"order": "the ground state's order (spins opposed in all of the Cr2–Cr2 pairs at 2.31 Å and all of the Cr1–Cr1 pairs at 2.78 Å)", "energy_meV_per_magnetic_atom": -9.3}, {"order": "spins opposed in all of the Cr1–Cr1 pairs at 2.78 Å (0.6 μB on only half of the Cr)", "energy_meV_per_magnetic_atom": -4.0}, {"order": "no moments", "energy_meV_per_magnetic_atom": 0}]}, "ground_state": {"method": "r²SCAN", "program": "dft", "energy_above_hull_meV_per_atom": 135}, "notes_on_the_results": {"notes": ["By their coarse meshes of k-points, the list's energies can be several meV off.", "Another structure of this formula, one from the Materials Project in space group Fddd, lies 76 meV per atom below the crystal.", "Spins are opposed in all of the Cr2–Cr2 pairs at 2.32 Å and in all of the Cr1–Cr2 pairs at 2.48 Å. The spins form alternating (010) layers, 1.4 Å apart.", "This is the lowest state found from 61 collinear starts. The list's distances and energies, per Cr, are from rougher runs with fewer k-points, on the structure relaxed from parallel spins. With the two compared states relaxed and with the full k-points, this state lies 12.7 meV per Cr below the state without moments."]}}